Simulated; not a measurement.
{"formula": "Be2SnSiP4", "space_group": "I-4", "property": "band gap's change with temperature", "method": {"name": "the non-adiabatic theory of Allen, Heine and Cardona, with r²SCAN's electrons and harmonic phonons from displaced atoms in a supercell, and a learned potential's thermal expansion", "program": "VASP 6.6.1, with our DFT code for the Born charges, the electronic permittivity and the expansion's effect on the gap; UPET 0.3.1 for the learned potentials; phonopy 4.13.0 to test the phonons; and our own scripts for the force constants, the longest polar waves, Fröhlich's estimate and the expansion", "known_error": "In our tests on tetrahedral group IV, III–V and II–VI semiconductors, 12 slopes near 300 K were typically 12% off measurement, mostly too gentle, and 15 zero-point shifts 40% off (most against the values in Miglio et al., arXiv:2011.12765), mostly too large in size, but other crystals may err far more: in LiH the method missed nearly all of the gap's measured fall from 0 to 300 K."}, "notes": ["Each shift, and each change of the cell, is from the static crystal, whose atoms are at rest. A band edge's shift is positive upward in energy. The edges' wave vectors are the ground state's, and a real or warm crystal may order its valleys otherwise. Excitons, spin–orbit coupling and the phonons' anharmonicity are left out.", "The thermal expansion is by the quasi-harmonic approximation to first order, in the learned potential PET-OMAD, on a structure that the potential relaxed and DFT didn't. Its strains are put on the cell that is given, and DFT gives their effect on the gap.", "Such potentials' expansions are typically 10 to 20% off measurement, and sometimes far more, and they often err on which axis expands more.", "The phonons were calculated in one supercell, of 64 atoms and with one wave vector for its electrons, and interpolated to a mesh of 16×16×16, with a correction for longer polar waves.", "The interpolation has the atoms' dipoles but not their quadrupoles, which overstates the piezoelectric coupling to sound, and can steepen the gap's fall by a few hundredths of a meV/K.", "The real gap of some compounds of divalent Sn widens with warming. If this is such a crystal, even the slope's sign may be wrong. After our tests, and with our DFT code, this method gave PbTe +0.03 meV/K in all and −0.08 at a fixed lattice, against a measured +0.3 to +0.5 (quoted in arXiv:1809.02643).", "Fröhlich's binding, αħω, is what the field of the polar phonons alone would give a carrier at its band edge, and is only for comparison. Its mass is the square of the mean of √m over directions and over the edge's bands, a polar phonon's energy from the edge.", "A band edge's k is in the reciprocal vectors of the cell that is given.", "The gap at 300 K is the ground state's gap without spin–orbit coupling plus the shift, so it has that gap's error.", "The remaining notes are on the crystal's structure and ground state.", "The gap in r²SCAN is typically 20 to 30% too narrow, by our tests."], "structure": {"cell": {"a": 5.262, "c": 10.539}, "sites": [["Be", "2a", 0, 0, 0], ["Be", "2c", 0, 0.5, 0.25], ["Sn", "2b", 0, 0, 0.5], ["Si", "2d", 0, 0.5, 0.75], ["P", "8g", 0.2187, 0.2283, 0.1327]], "relaxed_in": "r²SCAN", "starting_structure": "a calculated one from the Open Quantum Materials Database"}, "values": {"slope_at_300_K_meV_per_K": -0.26, "zero_point_shift_meV": -75, "shift_at_300_K_meV": -122, "change_from_0_to_300_K_meV": -47, "band_gap_at_300_K_in_r²SCAN_eV": 1.05, "by_vibrations_at_a_fixed_lattice": {"slope_at_300_K_meV_per_K": -0.23, "zero_point_shift_meV": -78, "shift_at_300_K_meV": -117}, "by_thermal_expansion": {"slope_at_300_K_meV_per_K": -0.03, "zero_point_shift_meV": 3, "shift_at_300_K_meV": -5}, "valence_edge_at_a_fixed_lattice": {"at": "Γ", "slope_at_300_K_meV_per_K": 0.12, "zero_point_shift_meV": 39, "shift_at_300_K_meV": 59}, "conduction_edge_at_a_fixed_lattice": {"at": "the zone-boundary point k = (0, 0, 1)", "slope_at_300_K_meV_per_K": -0.11, "zero_point_shift_meV": -39, "shift_at_300_K_meV": -58}, "frohlich_coupling": {"hole": 0.17, "electron": 0.17}, "frohlich_binding_meV": {"hole": 8, "electron": 8}, "frohlich_mass_m_e": {"hole": 0.38, "electron": 0.36}, "mean_electronic_permittivity": 9.3, "mean_static_permittivity": 11.0, "mean_polar_phonon_meV": 49, "mean_phonon_meV": 42, "rms_displacement_along_one_axis_pm": {"Be": {"0 K": 6.7, "300 K": 8.8}, "Si": {"0 K": 4.7, "300 K": 7.3}, "P": {"0 K": 4.7, "300 K": 7.4}, "Sn": {"0 K": 3.6, "300 K": 7.6}}, "volume_change_in_a_learned_potential_percent": {"0 K": 0.91, "300 K": 1.33}, "axes_change_at_300_K_in_a_learned_potential_percent": {"a": 0.22, "c": 0.89}}, "ground_state": {"method": "r²SCAN", "program": "our DFT code", "energy_above_hull_meV_per_atom": 18, "band_gap_eV": 1.17, "band_gap_with_spin_orbit_eV": 1.15, "magnetic_order": "none"}, "notes_on_the_results": {"notes": ["A second learned potential, PET-MAD, gives its own expansion, likewise of a structure that it relaxed, which moves the gap by +10 meV at 0 K and +12 meV at 300 K, with a slope of +0.018 meV/K.", "Halving that mesh moves the shifts at 0 and 300 K by 4 and 1 meV, and the slope by 0.02 meV/K.", "In VASP's runs for the vibrations, the gap between the wave vectors of the ground state's edges is 1.20 eV before any shift."]}, "run_times": {"this_property": ["Our DFT code, r²SCAN single point, 8 runs (8 atoms): from 5 s to 8 s (both of those: 245 k-points) on 4 vCPUs (AMD EPYC), summing to 53 s.", "Our DFT code, r²SCAN DFPT permittivity and Born charges with their ground state (8 atoms, 5×5×5 k-mesh, 7×7×7 k-mesh for the density and further k-points of its own for the field's response): 28 s on 16 vCPUs (AMD EPYC).", "The learned potential PET-OMAD, relaxation, and quasi-harmonic phonons in supercells (8-atom unit cell): 2.2 min on 4 vCPUs (Intel Xeon).", "Our DFT code, r²SCAN single point with band energies, 7 runs (8 atoms, 75 k-points, bands at 25 k-points): 4 to 7 s each on 4 vCPUs (AMD EPYC), summing to 40 s.", "The learned potential PET-MAD, relaxation, and quasi-harmonic phonons in supercells (8-atom unit cell): 2.8 min on 4 vCPUs (Intel Xeon)."]}}